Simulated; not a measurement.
{"material": "amorphous Ge₃₆Te₃₉S₂₅", "nominal_atomic_percent": {"Ge": 36.0, "S": 25.0, "Te": 39.0}, "how_its_cells_were_made": "A learned potential (a NEP) cooled 6 melts of about 100 atoms (starting temperature 1200 K) at 0.7 K/ps, under 0.3 GPa, and another, PET-MAD, annealed them. VASP, in r²SCAN+rVV10 without spin, then relaxed each glass's atoms and volume at 0 K. The melts were cooled under a load, which was chosen to bring six trial glasses near their measured densities. So fast a quench leaves more disorder than a real glass has, and the composition may really crystallise or unmix.", "cell": "Number 1 of 6. One cell's values scatter about the glass's.", "atoms_in_the_cell": {"Ge": 36, "S": 25, "Te": 39}, "structure": {"method": "A learned potential's quench, last relaxed in r²SCAN+rVV10 by our DFT code.", "cubic_cell_side_angstrom": 14.38, "positions_angstrom": {"Ge": [[5.26, 14.08, 10.54], [1.31, 3.28, 2.87], [12.95, 4.92, 5.46], [9.9, 9.11, 8.94], [6.5, 4.1, 0.03], [9.48, 11.5, 9.47], [7.86, 10.24, 5.28], [5.08, 0.59, 7.06], [3.14, 12.33, 13.39], [4.58, 10.23, 4.21], [14.01, 2.16, 11.15], [5.51, 7.42, 12.46], [4.97, 1.81, 0.24], [11.59, 8.94, 0.3], [6.89, 5.38, 12.28], [6.74, 10.6, 11.57], [9.62, 1.55, 14.08], [10.88, 11.22, 4.0], [9.48, 4.11, 5.95], [2.12, 2.6, 6.15], [2.0, 6.22, 5.11], [0.65, 8.34, 0.56], [14.07, 10.63, 9.27], [12.4, 2.88, 4.21], [2.66, 14.0, 2.17], [3.71, 5.73, 0.87], [2.23, 11.18, 4.21], [12.76, 9.31, 12.3], [7.97, 13.79, 8.5], [13.33, 10.85, 5.55], [2.79, 2.04, 9.74], [13.93, 4.99, 2.26], [4.08, 10.35, 0.65], [7.39, 5.69, 9.08], [1.31, 0.48, 8.34], [9.97, 7.08, 3.53]], "S": [[9.18, 12.1, 5.12], [11.63, 9.42, 5.13], [1.6, 11.89, 2.13], [5.99, 5.96, 1.26], [4.44, 13.4, 8.59], [13.33, 9.19, 1.72], [2.96, 4.0, 4.29], [13.21, 11.86, 7.54], [11.17, 5.49, 6.64], [4.24, 13.61, 0.57], [12.06, 3.76, 2.16], [5.89, 4.53, 10.48], [12.41, 11.02, 10.88], [3.56, 6.49, 13.04], [5.87, 11.26, 5.71], [10.17, 13.47, 8.58], [7.27, 0.62, 10.27], [7.32, 11.67, 8.72], [5.26, 12.47, 12.11], [13.45, 6.48, 3.86], [0.69, 9.63, 4.82], [7.27, 0.29, 6.6], [12.7, 12.5, 4.18], [5.3, 11.22, 2.37], [4.06, 1.29, 11.48]], "Te": [[12.17, 3.56, 12.3], [10.2, 11.15, 1.4], [1.76, 9.03, 8.05], [0.6, 4.96, 7.1], [12.38, 8.28, 8.46], [10.13, 1.91, 11.54], [11.79, 0.74, 1.0], [4.43, 3.09, 7.89], [8.89, 3.64, 1.1], [7.58, 14.28, 14.28], [0.03, 5.89, 14.25], [5.69, 2.08, 2.92], [0.9, 9.77, 12.84], [1.33, 12.89, 10.27], [2.04, 2.06, 0.7], [10.13, 6.81, 0.65], [2.49, 7.27, 9.97], [9.17, 11.77, 12.05], [12.86, 7.07, 10.86], [6.42, 9.34, 14.01], [8.14, 9.04, 2.93], [3.79, 0.25, 4.69], [10.39, 1.75, 5.21], [8.13, 8.33, 7.17], [1.89, 12.94, 6.05], [13.35, 1.6, 8.73], [3.94, 7.11, 6.82], [9.31, 8.52, 11.48], [0.21, 14.25, 12.39], [2.85, 8.25, 2.0], [1.63, 3.82, 11.22], [8.03, 5.26, 4.17], [0.08, 1.34, 4.18], [4.9, 8.74, 10.28], [9.28, 5.71, 11.15], [5.33, 7.69, 4.4], [7.51, 0.0, 2.62], [12.25, 12.62, 0.08], [8.3, 3.39, 8.09]]}}, "density": {"method": "The volume that VASP's r²SCAN+rVV10 gave after the learned potential's quench.", "known_error": "It was about 4% under the measured density in 32 chalcogenide glasses and films.", "g_per_cm3": 4.69}, "thermal_conductivity": {"method": "Calculated by the harmonic theory of Allen and Feldman, in r²SCAN+rVV10 without spin, by our plane-wave PAW DFT code. That relaxed the cell's atoms again at its volume, to 0.003 eV/Å, and found its force constants by perturbation theory, at 300 eV and Γ. They were interpolated to 4×4×4 wavevectors, with the long-ranged forces of the Born charges. A mode's diffusivity sums its couplings to the others by the heat flux, and we gave that sum's delta function a Gaussian's standard deviation of 0.42 meV, which is four spacings of the lower half of the modes. The modes have Bose–Einstein statistics, and the structure is frozen at every temperature. Anharmonicity, the long free paths of sound waves, any electrons' heat and a film's interfaces are left out.", "known_error": "It usually reads low, and it failed its check on changes. For about 35 chalcogenide glasses and films at room temperature, it gave a median of about 0.75 of the measured value, and 0.6 to 1.15 for eight in ten. Most bulk selenides read about 0.7, as did Ge₂Sb₂Te₅, the best-measured film, while one laboratory's films and two Te-rich glasses mostly read high. It followed the changes among bulk Ge–Ga–Se glasses, but among like tellurides it did worse than assuming none. Other temperatures are unchecked, and many such glasses soften or crystallise below 600 K.", "at_300_k_w_per_m_k": 0.156, "along_x_y_and_z_at_300_k_w_per_m_k": [0.182, 0.132, 0.155], "by_temperature_w_per_m_k": {"100 K": 0.141, "150 K": 0.15, "200 K": 0.153, "250 K": 0.155, "300 K": 0.156, "400 K": 0.157, "500 K": 0.158, "600 K": 0.158}}, "dielectric_response": {"method": "Perturbation theory in r²SCAN+rVV10 by our DFT code, on one shifted k-point, with the ions' part from the harmonic modes at Γ. One soft mode can dominate that part in a cell.", "known_error": "These weren't checked against measurements, and defect levels in a quenched cell's gap can inflate them. In 99 chalcogenide cells the electronic constant was a median 6% above that of a method in VASP, and the static one 9%. In this cell, the program warned that the k-points may be too few for this response.", "electronic_dielectric_constant": 12.9, "static_dielectric_constant": 23.9, "mean_born_charges_e": {"Ge": 2.24, "S": -2.07, "Te": -0.74}}, "run_times": ["r²SCAN+rVV10 relaxation, perturbation theory with a field and Allen–Feldman sums in our DFT code (100 atoms): 872 s on 16 vCPUs (AMD EPYC)."]}